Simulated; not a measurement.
{"formula": "LaMn3Sc4O12", "space_group": "Im-3", "property": "relaxed structure and formation energy", "method": {"name": "r²SCAN+U (U = 1.7 eV on Mn)", "program": "dft", "known_error": "On oxides and halides with a U in our tests, it missed measured formation enthalpies by 0.03 eV per atom and volumes by 1% on average. Its competing phases and elements may have used one too. Put on one zero, their energies agreed within 0.13 meV per atom in nine of ten, but about one magnetic run in fifty ended in another state."}, "notes": ["A learned potential took the relaxation's first steps, and DFT finished it. No distortion of lower symmetry was looked for, except any that an order of spins or orbitals brings, so the crystal may be unstable against one.", "The hull is built from a list of measured and predicted phases of these elements, in the same method. Most of those were relaxed by a learned potential and then loosely by DFT, which in a few left the potential's cell as it was.", "The energies of the metals with a U, and of O₂, F₂ and Cl₂, each have a shift that is fitted to measured formation enthalpies.", "Our list of phases has no other structure of this formula, so none was compared.", "Its gap is called direct or indirect in the zone of the magnetic cell, which is twice as large as the crystal's primitive cell and folds its bands.", "In our tests on oxides, the gap in r²SCAN with a U missed measured ones by 0.5 eV on average, and was about as often too wide as too narrow.", "r²SCAN+U can choose the wrong magnetic order, or give one to a crystal that really has none."], "caution": "Some of these results are doubtful; see the notes after them.", "values": {"formation_energy_eV_per_atom": -3.186, "energy_above_hull_meV_per_atom": 52, "band_gap_eV": 2.8, "gap_is_direct": true, "least_direct_gap_eV": 2.8, "density_g_per_cm3": 4.89, "volume_Å3_per_atom": 11.46, "magnetic_order": "antiferromagnetic", "kind_of_order_is_decided_in_this_method": true, "net_moment_μB_per_formula_unit": 0.0, "dimensions_of_bonding": 3, "is_polar": false, "nearest_neighbours_Å": {"Mn–O": 1.92, "Sc–O": 2.09, "La–O": 2.73}, "neighbours": {"La": "12 O at 2.73 Å [LaO₁₂ icosahedron]", "Mn": "4 O at 1.92 Å [MnO₄ square, angles 83 to 97°]", "Sc": "6 O at 2.09 Å [ScO₆ octahedron]", "O": "1 Mn at 1.92 Å, 2 Sc at 2.09 Å and 1 La at 2.73 Å"}, "shortest_distances_of_other_pairs_Å": {"La–Sc": 3.34, "Mn–Sc": 3.34, "La–Mn": 3.86, "Mn–Mn": 3.86, "Sc–Sc": 3.86}, "lowest_mixture_of_other_formulas": [{"formula": "MnScO3", "space_group": "P6_3cm", "share_of_atoms": 0.5, "formation_energy_eV_per_atom": -2.998, "structure_is_from": "the Materials Project"}, {"formula": "Sc2O3", "space_group": "Ia-3", "share_of_atoms": 0.25, "formation_energy_eV_per_atom": -3.946, "structure_is_from": "the Materials Project"}, {"formula": "LaMnO3", "space_group": "Pnma", "share_of_atoms": 0.25, "formation_energy_eV_per_atom": -3.01, "structure_is_from": "the Materials Project"}], "energy_above_that_mixture_meV_per_atom": 52}, "structure": {"cell": {"a": 7.711}, "sites": [["La", "2a", 0, 0, 0], ["Mn", "6b", 0, 0.5, 0.5], ["Sc", "8c", 0.25, 0.25, 0.25], ["O", "24g", 0, 0.1655, 0.3131]], "relaxed_in": "r²SCAN+U (U = 1.7 eV on Mn)", "before_relaxation": {"source": "a calculated one from the Alexandria database", "space_group": "Im-3", "cell": {"a": 7.788}, "sites": [["La", "2a", 0, 0, 0], ["Mn", "6b", 0, 0.5, 0.5], ["Sc", "8c", 0.25, 0.25, 0.25], ["O", "24g", 0, 0.1661, 0.3116]]}}, "notes_on_the_results": {"notes": ["Through its 12 O, La shares faces with 8 Sc, and edges with 6 Mn. Through its 4 O, Mn shares edges with 2 La, and corners with 8 Sc. Through its 6 O, Sc shares faces with 2 La, and corners with 6 Mn and 6 Sc (Sc–O–Sc 134°).", "The formation energy is relative to double hcp La, Mn's fitted energy, hcp Sc (ferromagnetic in r²SCAN, unlike the real metal; the moments lower that metal by about 40 meV per Sc atom) and O₂'s fitted energy.", "Occupations of the d shells' natural orbitals, out of 1 for each spin, with U = 1.7 eV on Mn: Mn, majority 1.00 × 2, 0.99, 0.97, 0.49 and minority 0.27, 0.10, 0.08, 0.07, 0.06.", "The electrons with a U may settle in several states, and this is the lowest that a search found in this cell."]}, "run_times": {"relaxation_and_ground_state": ["The learned potential PET-OMat, first guess at the structure, which DFT may not use (20 atoms): 14 s on 4 vCPUs (AMD EPYC).", "r²SCAN+U single point, 8 runs (spin-polarised): from 13 s (20 atoms, 4×4×4 k-mesh, light settings) to 25 s (40 atoms, 3×3×3 k-mesh, light settings) on 4 vCPUs (AMD EPYC), summing to 2.6 min.", "r²SCAN+U single point, 3 runs (spin-polarised): from 10 s (20 atoms, 6×6×6 k-mesh) to 25 s (40 atoms, 108 k-points) on 16 vCPUs (AMD EPYC), summing to 48 s.", "r²SCAN+U search for the lowest filling of the orbitals, 2 runs (spin-polarised, light settings): 30 s (20 atoms, 3×3×3 k-mesh) and 31 s (40 atoms, 2×2×2 k-mesh) on 4 vCPUs (AMD EPYC).", "r²SCAN+U relaxation (20 atoms, 4×4×4 k-mesh, spin-polarised, 5 steps): 11 s on 16 vCPUs (AMD EPYC).", "r²SCAN+U single point with band energies, 2 runs (40 atoms, 108 k-points, spin-polarised): 29 s (bands at 8 k-points) and 44 s (bands at 22 k-points) on 16 vCPUs (AMD EPYC).", "Together these used 50 vCPU-minutes."]}}